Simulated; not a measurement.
{"formula": "Mg3Al2", "space_group": "P4_132", "property": "relaxed structure and formation energy", "method": {"name": "r²SCAN", "program": "dft", "known_error": "On alloys and other crystals with few anions or none in our tests, it missed measured formation enthalpies by 0.05 eV per atom and volumes by 1.5% on average. Its competing phases and elements may have used one too. Put on one zero, their energies agreed within 0.13 meV per atom in nine of ten, but about one magnetic run in fifty ended in another state."}, "notes": ["A learned potential took the relaxation's first steps, and DFT finished it. No distortion of lower symmetry was looked for, except any that an order of spins or orbitals brings, so the crystal may be unstable against one.", "The hull is built from a list of measured and predicted phases of these elements, in the same method. Most of those were relaxed by a learned potential and then loosely by DFT, which in a few left the potential's cell as it was.", "The states at the Fermi level are averaged over about 0.1 eV.", "The formation energy is relative to hcp Mg and fcc Al.", "Our list of phases has no other structure of this formula, so none was compared."], "structure": {"cell": {"a": 7.334}, "sites": [["Mg", "12d", 0.125, 0.2042, 0.4542], ["Al", "8c", 0.068, 0.068, 0.068]], "relaxed_in": "r²SCAN", "before_relaxation": {"source": "a calculated one from the Open Quantum Materials Database", "space_group": "P4_132", "cell": {"a": 7.379}, "sites": [["Mg", "12d", 0.125, 0.2038, 0.4538], ["Al", "8c", 0.0669, 0.0669, 0.0669]]}}, "values": {"formation_energy_eV_per_atom": -0.019, "energy_above_hull_meV_per_atom": 0, "cohesive_energy_eV_per_atom": 2.48, "band_gap_eV": 0.0, "states_at_fermi_level_per_eV_per_atom": 0.33, "unenhanced_sommerfeld_coefficient_mJ_per_K2_per_mol_of_atoms": 0.78, "density_g_per_cm3": 2.14, "volume_Å3_per_atom": 19.72, "magnetic_order": "none", "dimensions_of_bonding": 3, "is_polar": false, "nearest_neighbours_Å": {"Al–Al": 2.72, "Mg–Al": 3.03}, "neighbours": {"Mg": "6 Al (4 at 3.03 and 2 at 3.12 Å) and 6 Mg (2 at 3.07 and 4 at 3.09 Å)", "Al": "3 Al at 2.72 Å and 9 Mg (6 at 3.03 and 3 at 3.12 Å) [icosahedron]"}, "lowest_mixture_of_other_formulas": [{"formula": "Mg17Al12", "space_group": "I-43m", "share_of_atoms": 0.967, "formation_energy_eV_per_atom": -0.016, "structure_is_from": "the Materials Project"}, {"formula": "Mg", "share_of_atoms": 0.033}], "energy_above_that_mixture_meV_per_atom": -3}, "measured": ["Measured on Al2Mg3 (phase not stated): band gap 0 eV (metallic, no gap)."], "notes_on_the_results": {"notes": ["The relaxed crystal is itself among the listed phases, one from OQMD.", "No moments survive from a start with parallel spins."]}, "run_times": {"relaxation_and_ground_state": ["The learned potential PET-MAD, first guess at the structure, which DFT may not use (20 atoms): 20 s on 4 vCPUs (Intel Xeon).", "r²SCAN single point, 4 runs (20 atoms): from 14 s (5×5×5 k-mesh, light settings) to 28 s (256 k-points) on 4 vCPUs (AMD EPYC), summing to 88 s.", "r²SCAN relaxation (20 atoms, 5×5×5 k-mesh, 4 steps): 8 s on 16 vCPUs (AMD EPYC).", "r²SCAN single point with band energies (20 atoms, 108 k-points, bands at 51 k-points): 14 s on 16 vCPUs (AMD EPYC).", "Together these used 13 vCPU-minutes."]}}